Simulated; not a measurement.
{"formula": "Zr3N4", "space_group": "Pnma", "property": "barrier to an ion's migration", "of": {"ion": "N", "charge": -3, "mechanism": "vacancy", "path": "the easiest"}, "method": {"name": "HSE06 in a supercell, on paths from nudged elastic bands in the learned potential PET-MAD", "program": "The DFT code, with UPET 0.3.1 and ASE 3.30 for the paths", "known_error": "In our tests on 21 barriers of charged defects in insulators, nearly all of them vacancies, HSE06 missed the measured one by 0.16 eV on average and was too low in 17, where r²SCAN missed by 0.13 eV; none of those had a charge of over 2, for which supercells err more."}, "notes": ["The barrier is the least energy, above the lowest form of one isolated vacancy, at which the hops that were found join into an endless path. The energy to make the vacancy, its binding to other defects, and zero-point motion are left out.", "The potential's own figures come from structures that the learned potential PET-MAD relaxed and DFT didn't. The potential was trained on r²SCAN, and has no notion of charge.", "HSE06 samples the supercell's whole zone with one special k-point.", "An element's sites are numbered in the order in which the structure lists them.", "The search follows a limited number of forms and hops, and can miss a lower path.", "Fixed settings of the search for hops, unless a run says otherwise: BFGS relaxes the defect's forms to 0.015 eV/Å or for 150 steps, whichever comes first. Each hop is first relaxed halfway along, in up to 5 of the roomiest ways past the atoms in between. Only hops that may bear on a barrier, and a few more, get a band, by one of those ways. Another way gets one only if its middle lies below that band's top, so a lower way can be missed. A band starts with 5 to 9 images between its ends, and has springs of 1 eV/Å² and the improved tangent. FIRE moves it to 0.3 eV/Å or for 25 steps, and then, with its top image climbing and looser limits for the others, to 0.04 eV/Å or for 80 steps. A band that passes a resting place is split there. A top image that hasn't settled is then moved on its own, by BFGS. A hop is given up if its ends relax to other places, if over 0.12 eV/Å is left on its top image, or if an atom jumps over 2.2 Å between images. In a larger cell BFGS relaxes each form and saddle to 0.01 eV/Å or for 110 steps, with a saddle kept from moving along its unstable mode, or along its band if none is found. It counts as lost there if its fastest atom's distance to one of its 4 nearest neighbours changes by over 0.3 Å. Any band still running 120 minutes into the search is stopped, and so is any relaxation at 180 minutes.", "Fixed settings of the denser bands in PET-MAD: up to 12 hops that still have no saddle, and may decide the easiest path or the barrier that was asked for, get such bands from two starts, and keep the lower. Those have 7 to 35 images between their ends, whatever number the run has set, and springs of 5 eV/Å². FIRE moves them whole for up to 250 steps, and only then do their top images climb, by BFGS. They are given up 220 minutes into the search, and in this potential the search's other two limits on time are 180 minutes longer than usual.", "Fixed settings of DFT's correction of a hop: it takes up to 10 quasi-Newton steps, which start from the potential's force constants and move no atom over 0.2 Å. They end once the next is predicted to change the energy by under 0.02 eV, or 0.06 after the last that is allowed, and that change is added. A saddle whose first forces reach 0.15 eV/Å (rms) is also tested by a step off it, if any step is left. HSE06 takes its own such steps after the semilocal functional's, from that one's geometry and force constants wherever it has settled the cell.", "The remaining notes are on the crystal's structure and ground state.", "The gap in r²SCAN is typically 20 to 30% too narrow, by our tests."], "caution": "Some of these results are doubtful; see the notes after them.", "structure": {"cell": {"a": 9.797, "b": 3.282, "c": 10.817}, "sites": [["Zr", "4c", 0.0691, 0.25, 0.1249], ["Zr", "4c", 0.1069, 0.25, 0.5935], ["Zr", "4c", 0.2308, 0.25, 0.8529], ["N", "4c", 0.006, 0.25, 0.7745], ["N", "4c", 0.2624, 0.25, 0.2151], ["N", "4c", 0.3567, 0.25, 0.4819], ["N", "4c", 0.397, 0.25, 0.9723]], "relaxed_in": "r²SCAN", "starting_structure": "a calculated one from the Materials Project"}, "values": {"barrier_eV": 1.56, "path_crosses_the_crystal": "along b", "hops_calculated_in_DFT": [{"between": "N1 and N3", "length_Å": 3.09, "saddle_above_the_lowest_form_eV": 1.56}, {"between": "N1 and N2", "length_Å": 2.87, "saddle_above_the_lowest_form_eV": 1.62}, {"between": "N4 and N3", "length_Å": 2.98, "direction": "along ⟨120⟩", "saddle_above_the_lowest_form_eV": 1.87}, {"between": "N1 and N2", "length_Å": 3.1, "direction": "along ⟨120⟩", "saddle_above_the_lowest_form_eV": 1.91}, {"between": "N4 and N4", "length_Å": 2.67, "saddle_above_the_lowest_form_eV": 2.02}], "energy_above_the_lowest_form_eV": {"N1": 0.0, "N4": 0.59}, "neighbours_of_the_moving_ion": {"at_the_limiting_saddle": "3 Zr at 2.05 to 2.21 Å, 1 more Zr at 2.65 Å and 3 N at 2.66 to 2.91 Å", "nearest_other_atom_there": "N at 3.17 Å", "nearest_Zr_there_had_they_not_moved": "1.79 to 2.26 Å", "nearest_Zr_when_it_is_on_its_lattice_site": "5 at 2.32 to 2.38 Å"}, "by_the_learned_potential_alone": {"barrier_without_size_correction_eV": 1.75, "energies_along_the_limiting_hop_without_size_correction_eV": [0.0, 0.55, 1.37, 1.72, 1.75, 1.38, 0.92], "limiting_hop_bows_by_Å": 0.5}}, "ground_state": {"method": "r²SCAN", "program": "dft", "energy_above_hull_meV_per_atom": 0, "magnetic_order": "none"}, "notes_on_the_results": {"notes": ["The supercell has 84 atoms and repeats every 9.8 Å, with the crystal's lattice held. The vacancy is made by removing N³⁻, against a uniform background charge, so no polaron goes with it. A real vacancy may take a lower charge than that. The lattice is r²SCAN's, and HSE06's own could give another barrier. The potential has no notion of charge, so its own energies may be those of another charge.", "As the potential relaxes it in this supercell, without DFT, the vacancy is lowest at N1. It is 0.09 eV higher at N4, 0.83 eV higher at N2 and 0.90 eV higher at N3.", "The barrier isn't corrected for the strain between the defect and its periodic copies, which is often worth 0.1 eV. The potential's correction, from a cell of 168 atoms (13.9 Å), wasn't applied, since the potential misses HSE06's energy for a form or saddle here by over 0.2 eV. With the larger cell's energies, the potential's own barrier would go from 1.75 to 1.67 eV. No elastic band was run there, and its forms and saddles were only relaxed again, so one of them may have turned into another. By a sum over point charges, the charge's interaction with its copies makes the barrier too high by about 0.8 eV divided by the static permittivity, which wasn't calculated.", "For comparison, r²SCAN by the DFT code puts the limiting saddle 1.62 eV above the same form of the vacancy, in the same supercell, where HSE06 has 1.56.", "On the vacancy as r²SCAN had relaxed it, HSE06 found forces of 0.09 eV/Å (rms), and took 1 step, which moved atoms by up to 0.02 Å. On the saddle as r²SCAN had relaxed it, HSE06 found forces of 0.10 eV/Å (rms), and took 1 step, which moved atoms by up to 0.14 Å.", "Of 19 candidate hops, the potential has a finished band for 9. With no correction for the cell's size, it has the limiting hop's top at 1.75 eV. The lowest hops that this calculation left to the potential are one from N1 to N4, of 2.88 Å along ⟨102⟩, with its top at 1.22 eV; one from N4 to N2, of 2.94 Å along ⟨102⟩, at 1.29 eV; one from N1 to N3, of 3.01 Å in the ac plane, at 1.79 eV. Those with no finished band include one from N4 to N4, of 3.28 Å along b, whose roughly relaxed middle lies at 2.74 eV.", "HSE06's barrier was sought only for the easiest path. In the semilocal functional, the easiest path takes 1.62 eV, and joining hops into one network in all three directions takes 1.87 eV, by a calculation that rests partly on structures which only the potential relaxed.", "In the supercell the potential has 1.83 eV for the saddle that limits its own easiest path, and on the same structures, with no atom moved, a second potential, PET-OMat, has 1.75 eV."]}, "run_times": {"this_property": ["HSE06 single point, 15 runs: from 17 s (28 atoms, 12 k-points) to 60 s (83 atoms, 1 k-point, charged cell) on 16 vCPUs (AMD EPYC), summing to 13 min.", "r²SCAN single point, 6 runs: from 6 s (28 atoms, 12 k-points) to 24 s (83 atoms, 1 k-point, charged cell) on 4 vCPUs (AMD EPYC), summing to 2.0 min.", "The learned potential PET-MAD, relaxations and nudged elastic bands for a vacancy's hops, then single points of the smaller cell in PET-OMat (83 atoms, at least 9 paths, minima and saddles relaxed again with 167 atoms): 8.6 min on 16 vCPUs (AMD EPYC).", "The learned potential PET-MAD, finite-difference Hessian to precondition DFT's steps, 7 runs (83 atoms): 53 to 89 s each on 4 vCPUs, summing to 8.8 min.", "r²SCAN single point, 17 runs (83 atoms, 1 k-point, charged cell): 22 to 39 s each on 4 vCPUs, summing to 8.6 min.", "Together these used 7.0 vCPU-hours."]}}